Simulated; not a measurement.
{"material": "Ti₃Rh₅ on Si(001)", "family": "metallic compounds on silicon and germanium", "design": {"semiconductor": "Si", "face": "(001)", "contact": "Ti3Rh5"}, "name": "Ti₃Rh₅ on Si(001)", "semiconductor": "Si", "semiconductor_face": "(001)", "contact": "Ti3Rh5", "contact_structure": "relaxed from COD 1523696", "contact_space_group": "Pbam", "spin": "none, so any magnetic order is left out", "terminating_element": null, "segregated_element": null, "method": "Periodic cells of alternating semiconductor and contact, each with two interfaces and its own orientation of the contact, which takes the strain. The learned potential PET-MAD chose each cell's endings and arrangement. Our DFT code then relaxed all but the semiconductor's middle in r²SCAN (PAW, 480 eV). A barrier joins r²SCAN's Fermi level to the bulk's HSE06 band edges through the electrostatic potential in that middle, with spin–orbit coupling in the valence edge. It and the interface energy are means of the cell's two interfaces. The interface energy is against the bulk semiconductor and the strained contact, whose strain energy is the learned potential's, at the chemical potentials given, which are in the middle of any range that is left free, and against the pure element for any added atoms. That with no reservoir has each cell at the potentials that favour it least, of those that the two crystals allow. A relaxation has settled once its forces are under 0.12 eV/Å and the next step promises under 0.03 eV, or once they are under 0.35 eV/Å and two steps have gained under 0.03 eV.", "check_against_measurements": {"summary": "This method failed its comparison with measurements on such contacts. Against published barriers of 12 compound contacts on Si and Ge, half of them sputtered nitrides and most with one reading, it was 0.30 eV off (root mean square). The difference between two contacts was 0.36 eV off, which is worse than the 0.26 eV of predicting none, and had the right sign in only 7 of 18 pairs that differ by 0.2 eV or more. Three of the nitrides, including the worst miss, had an amorphous layer at the interface, which the calculation lacks, but it fails without them too. SiGe and interface energies are unchecked. So these values are this method's, and aren't known to be a real contact's.", "properties": {}}, "notes": ["every interface is clean and at 0 K; the search lets the outer 3 to 4 Å of each crystal mix, which for a reactive metal can take up most or all of the contact, as that may be only 11 Å thick", "the search is short and can miss the lowest arrangement, and the barriers have no image lowering or band bending", "the k-mesh is shifted to leave out the zone's centre, so states at a band's very edge aren't sampled; a negative barrier means that the Fermi level lies in the band, and its size is rough", "VASP supplied the band edges' small steps from the k-mesh to the true extrema, and the spin–orbit shift"], "caution": "Some of these results are doubtful; see the notes after them.", "electron_barrier_eV": 0.54, "hole_barrier_eV": 0.58, "hse06_band_gap_eV": 1.12, "interface_energy_J_per_m2": 0.08, "interface_energy_with_no_reservoir_J_per_m2": 0.57, "values_are": "means over the cells", "cells_without_a_result": 0, "barrier_standard_error_eV": 0.1, "barrier_standard_error_is": "from the 0.14 eV by which such a contact's cells usually scatter", "chemical_potentials_against_the_elements_eV": {"Si": 0.0, "Ti": -1.12, "Rh": -0.67}, "cells": [{"contact_face": "(010)", "contact_strains_percent": [1.3, -0.7], "area_angstrom2": 88.8, "formula": "Rh82Si108Ti44", "electron_barrier_eV": 0.57, "hole_barrier_eV": 0.55, "interface_energy_J_per_m2": 0.16, "k_mesh": [6, 2, 1], "largest_force_eV_per_angstrom": 0.06, "relaxation_settled": true, "thickest_mixed_layer_angstrom": 2.2, "contact_atoms": 126, "contact_atoms_over_3.6_angstrom_from_the_semiconductors": 82, "structure_from_the_learned_potential": {"lattice_angstrom": [[3.846, 3.846, 0.0], [-11.539, 11.539, 0.0], [-2.883, 5.885, 43.986]], "species": ["Ti", "Ti", "Ti", "Ti", "Rh", "Rh", "Rh", "Rh", "Rh", "Rh", "Ti", "Rh", "Ti", "Ti", "Ti", "Rh", "Si", "Si", "Si", "Si", "Rh", "Rh", "Rh", "Rh", "Si", "Si", "Si", "Si", "Si", "Si", "Rh", "Si", "Si", "Si", "Si", "Si", "Si", "Si", "Si", "Si", "Si", "Si", "Si", "Si", "Si", "Si", "Si", "Si", "Si", "Si", "Si", "Si", "Si", "Si", "Si", "Si", "Si", "Si", "Si", "Si", "Si", "Si", "Si", "Si", "Si", "Si", "Si", "Si", "Si", "Si", "Si", "Si", "Si", "Si", "Si", "Si", "Si", "Si", "Si", "Si", "Si", "Si", "Si", "Si", "Si", "Si", "Si", "Si", "Si", "Si", "Si", "Si", "Si", "Si", "Si", "Si", "Si", "Si", "Si", "Si", "Si", "Si", "Si", "Si", "Si", "Si", "Si", "Si", "Si", "Si", "Si", "Si", "Si", "Si", "Si", "Si", "Si", "Si", "Si", "Si", "Si", "Si", "Rh", "Si", "Rh", "Rh", "Si", "Si", "Rh", "Rh", "Si", "Rh", "Rh", "Rh", "Rh", "Si", "Si", "Si", "Ti", "Ti", "Ti", "Ti", "Rh", "Rh", "Rh", "Rh", "Rh", "Rh", "Ti", "Ti", "Rh", "Ti", "Rh", "Ti", "Rh", "Rh", "Rh", "Rh", "Ti", "Ti", "Ti", "Ti", "Rh", "Rh", "Rh", "Rh", "Rh", "Rh", "Rh", "Rh", "Ti", "Ti", "Ti", "Ti", "Rh", "Rh", "Rh", "Rh", "Rh", "Rh", "Rh", "Rh", "Ti", "Ti", "Ti", "Ti", "Rh", "Rh", "Rh", "Rh", "Ti", "Ti", "Ti", "Ti", "Rh", "Rh", "Rh", "Rh", "Rh", "Rh", "Rh", "Rh", "Ti", "Ti", "Ti", "Ti", "Rh", "Rh", "Rh", "Rh", "Ti", "Ti", "Ti", "Ti", "Rh", "Rh", "Rh", "Rh", "Rh", "Rh", "Rh", "Rh", "Ti", "Ti", "Ti", "Ti", "Rh", "Rh", "Rh", "Rh", "Rh", "Rh", "Rh", "Rh"], "cartesian_positions_angstrom": [[0.371, 4.675, -14.638], [-8.239, 13.372, -14.557], [-5.274, 10.379, -14.433], [-2.405, 7.508, -14.411], [-1.671, 2.653, -14.204], [-10.165, 11.437, -14.182], [-4.336, 5.547, -14.026], [-7.243, 8.458, -14.023], [2.444, 3.882, -13.2], [-6.275, 12.406, -13.04], [0.416, 2.037, -13.069], [-0.332, 6.602, -12.834], [-8.207, 10.509, -12.92], [-5.093, 7.659, -12.784], [-2.183, 4.615, -12.817], [-3.168, 9.695, -12.711], [-7.056, 14.61, -12.103], [-1.184, 8.659, -11.95], [0.452, 4.455, -11.944], [-4.181, 11.72, -11.9], [-8.872, 12.961, -11.926], [-2.98, 6.998, -11.67], [-5.77, 9.94, -11.648], [-1.713, 2.189, -11.277], [-7.14, 11.763, -10.799], [-3.727, 8.988, -10.464], [-0.004, 6.812, -10.409], [0.455, 1.655, -10.446], [-7.784, 9.443, -10.154], [-3.854, 5.412, -9.969], [-9.693, 11.213, -9.986], [-7.964, 13.943, -9.908], [-5.748, 9.449, -8.984], [-1.754, 5.907, -8.963], [-1.806, 2.076, -8.961], [-5.98, 12.91, -9.036], [-2.03, 9.531, -8.831], [1.751, 2.11, -8.57], [-1.81, 3.952, -7.569], [-5.779, 7.609, -7.526], [-1.939, 7.677, -7.441], [-9.623, 11.58, -7.505], [-5.761, 11.304, -7.437], [1.886, 4.119, -7.431], [-7.673, 7.685, -6.125], [-7.713, 11.506, -6.13], [-3.787, 3.862, -6.168], [-3.87, 7.672, -6.12], [-11.543, 11.548, -6.137], [-0.001, 3.886, -6.087], [-7.693, 9.616, -4.76], [-7.693, 13.462, -4.76], [-3.846, 5.77, -4.76], [-3.846, 9.616, -4.76], [0.0, 1.923, -4.76], [0.0, 5.77, -4.76], [-5.77, 5.77, -3.4], [-5.77, 9.616, -3.4], [-1.923, 1.923, -3.4], [-1.923, 5.77, -3.4], [-9.616, 9.616, -3.4], [-9.616, 13.462, -3.4], [-5.77, 7.693, -2.04], [-5.77, 11.539, -2.04], [-1.923, 3.846, -2.04], [-1.923, 7.693, -2.04], [-9.616, 11.539, -2.04], [1.923, 3.846, -2.04], [-3.846, 3.846, -0.68], [-3.846, 7.693, -0.68], [-11.539, 11.539, -0.68], [0.0, 3.846, -0.68], [-7.693, 7.693, -0.68], [-7.693, 11.539, -0.68], [-3.846, 5.77, 0.68], [-3.846, 9.616, 0.68], [0.0, 1.923, 0.68], [0.0, 5.77, 0.68], [-7.693, 9.616, 0.68], [-7.693, 13.462, 0.68], [-1.923, 1.923, 2.04], [-1.923, 5.77, 2.04], [-9.616, 9.616, 2.04], [-9.616, 13.462, 2.04], [-5.77, 5.77, 2.04], [-5.77, 9.616, 2.04], [-1.923, 3.846, 3.4], [-1.923, 7.693, 3.4], [-9.616, 11.539, 3.4], [1.923, 3.846, 3.4], [-5.77, 7.693, 3.4], [-5.77, 11.539, 3.4], [-11.539, 11.539, 4.76], [0.0, 3.846, 4.76], [-7.693, 7.693, 4.76], [-7.693, 11.539, 4.76], [-3.846, 3.846, 4.76], [-3.846, 7.693, 4.76], [-0.002, 1.941, 6.133], [0.035, 5.774, 6.119], [-7.698, 9.609, 6.134], [-7.65, 13.453, 6.116], [-3.873, 5.769, 6.145], [-3.9, 9.606, 6.11], [1.959, 1.929, 7.441], [-1.889, 5.772, 7.449], [-2.01, 9.629, 7.485], [-5.75, 13.38, 7.531], [-5.795, 9.575, 7.531], [-1.912, 1.987, 7.54], [-9.623, 11.534, 8.759], [-2.024, 7.684, 8.794], [1.981, 3.831, 8.82], [-5.642, 11.451, 8.911], [-5.93, 7.654, 8.914], [-1.934, 3.937, 8.944], [-3.918, 4.733, 10.057], [0.12, 4.145, 10.144], [0.06, 0.208, 10.168], [-3.972, 7.259, 10.167], [-3.734, 11.302, 10.625], [-8.388, 11.462, 10.718], [-6.091, 11.184, 11.172], [0.372, 6.284, 11.186], [-1.756, 7.423, 11.266], [2.518, 2.585, 11.48], [-6.8, 13.307, 11.592], [0.075, 2.021, 11.682], [-4.074, 9.223, 11.788], [-8.186, 9.4, 11.885], [-1.873, 5.134, 12.106], [-4.087, 5.881, 12.217], [-10.231, 11.613, 12.428], [0.31, 4.278, 12.521], [-1.843, 2.646, 12.935], [-6.109, 9.646, 13.047], [-2.907, 7.559, 13.292], [-8.519, 12.911, 13.386], [-3.164, 10.206, 13.772], [-0.311, 7.072, 13.829], [2.655, 4.124, 13.848], [-5.892, 12.632, 13.956], [0.767, 2.209, 14.252], [-5.005, 8.005, 14.34], [-7.89, 10.831, 14.37], [-2.133, 5.12, 14.386], [0.621, 4.96, 15.214], [-5.183, 10.652, 15.328], [-4.289, 5.835, 15.384], [-10.076, 11.569, 15.409], [-2.305, 7.798, 15.49], [-1.366, 2.984, 15.475], [-8.132, 13.529, 15.546], [-7.148, 8.721, 15.529], [-0.633, 0.827, 16.475], [-3.519, 3.708, 16.505], [-6.403, 6.58, 16.518], [-9.309, 9.454, 16.531], [1.337, 2.908, 16.869], [-1.441, 5.702, 16.909], [-4.38, 8.613, 16.935], [-7.271, 11.469, 16.943], [-0.996, 3.338, 17.92], [-3.8, 6.294, 17.813], [-6.734, 9.14, 17.9], [-9.587, 12.087, 17.813], [0.925, 5.261, 18.09], [-1.875, 8.217, 18.217], [-4.817, 11.053, 18.158], [-7.656, 14.008, 18.234], [-0.569, 0.934, 19.127], [-3.401, 3.769, 19.13], [-6.314, 6.69, 19.133], [-9.192, 9.563, 19.149], [1.265, 2.736, 19.498], [-1.6, 5.599, 19.506], [-4.496, 8.496, 19.519], [-7.385, 11.382, 19.523], [-1.391, 2.934, 20.661], [-4.292, 5.798, 20.592], [-7.178, 8.71, 20.639], [-10.085, 11.583, 20.581], [0.526, 4.85, 20.607], [-2.364, 7.729, 20.622], [-5.256, 10.632, 20.617], [-8.154, 13.511, 20.63], [2.644, 4.097, 21.728], [-0.233, 6.964, 21.718], [-3.132, 9.866, 21.712], [-6.021, 12.762, 21.722], [0.622, 2.054, 22.108], [-2.272, 4.936, 22.094], [-5.168, 7.825, 22.085], [-8.067, 10.736, 22.099], [0.074, 4.384, 23.058], [-2.844, 7.259, 23.032], [-5.733, 10.171, 23.04], [-8.579, 13.075, 23.081], [-1.848, 2.453, 23.388], [-4.763, 5.329, 23.354], [-7.66, 8.252, 23.367], [-10.501, 11.151, 23.367], [2.551, 3.971, 24.342], [-0.336, 6.845, 24.312], [-3.26, 9.769, 24.293], [-6.142, 12.665, 24.329], [0.738, 2.158, 24.728], [-2.146, 5.038, 24.687], [-5.066, 7.957, 24.671], [-7.954, 10.847, 24.712], [-1.38, 2.909, 25.823], [-4.294, 5.817, 25.744], [-7.195, 8.738, 25.79], [-10.058, 11.581, 25.852], [0.552, 4.829, 25.844], [-2.374, 7.742, 25.766], [-5.27, 10.656, 25.786], [-8.133, 13.506, 25.851], [-0.611, 0.791, 26.977], [-3.512, 3.691, 26.878], [-6.434, 6.606, 26.839], [-9.318, 9.46, 26.962], [1.42, 2.809, 27.329], [-1.475, 5.726, 27.21], [-4.415, 8.652, 27.23], [-7.289, 11.487, 27.312], [-0.885, 3.437, 28.226], [-3.783, 6.328, 28.121], [-6.801, 9.157, 28.269], [-9.596, 12.004, 28.35], [1.058, 5.331, 28.661], [-1.906, 8.268, 28.497], [-4.854, 11.061, 28.6], [-7.655, 13.919, 28.69]]}, "structure_relaxed_in_r2scan": {"lattice_angstrom": [[3.846, 3.846, 0.0], [-11.539, 11.539, 0.0], [-2.92, 5.884, 43.998]], "species": ["Ti", "Ti", "Ti", "Ti", "Rh", "Rh", "Rh", "Rh", "Rh", "Rh", "Ti", "Rh", "Ti", "Ti", "Ti", "Rh", "Si", "Si", "Si", "Si", "Rh", "Rh", "Rh", "Rh", "Si", "Si", "Si", "Si", "Si", "Si", "Rh", "Si", "Si", "Si", "Si", "Si", "Si", "Si", "Si", "Si", "Si", "Si", "Si", "Si", "Si", "Si", "Si", "Si", "Si", "Si", "Si", "Si", "Si", "Si", "Si", "Si", "Si", "Si", "Si", "Si", "Si", "Si", "Si", "Si", "Si", "Si", "Si", "Si", "Si", "Si", "Si", "Si", "Si", "Si", "Si", "Si", "Si", "Si", "Si", "Si", "Si", "Si", "Si", "Si", "Si", "Si", "Si", "Si", "Si", "Si", "Si", "Si", "Si", "Si", "Si", "Si", "Si", "Si", "Si", "Si", "Si", "Si", "Si", "Si", "Si", "Si", "Si", "Si", "Si", "Si", "Si", "Si", "Si", "Si", "Si", "Si", "Si", "Si", "Si", "Si", "Si", "Si", "Rh", "Si", "Rh", "Rh", "Si", "Si", "Rh", "Rh", "Si", "Rh", "Rh", "Rh", "Rh", "Si", "Si", "Si", "Ti", "Ti", "Ti", "Ti", "Rh", "Rh", "Rh", "Rh", "Rh", "Rh", "Ti", "Ti", "Rh", "Ti", "Rh", "Ti", "Rh", "Rh", "Rh", "Rh", "Ti", "Ti", "Ti", "Ti", "Rh", "Rh", "Rh", "Rh", "Rh", "Rh", "Rh", "Rh", "Ti", "Ti", "Ti", "Ti", "Rh", "Rh", "Rh", "Rh", "Rh", "Rh", "Rh", "Rh", "Ti", "Ti", "Ti", "Ti", "Rh", "Rh", "Rh", "Rh", "Ti", "Ti", "Ti", "Ti", "Rh", "Rh", "Rh", "Rh", "Rh", "Rh", "Rh", "Rh", "Ti", "Ti", "Ti", "Ti", "Rh", "Rh", "Rh", "Rh", "Ti", "Ti", "Ti", "Ti", "Rh", "Rh", "Rh", "Rh", "Rh", "Rh", "Rh", "Rh", "Ti", "Ti", "Ti", "Ti", "Rh", "Rh", "Rh", "Rh", "Rh", "Rh", "Rh", "Rh"], "cartesian_positions_angstrom": [[0.357, 4.648, -14.644], [-8.244, 13.329, -14.548], [-5.305, 10.315, -14.421], [-2.389, 7.445, -14.404], [-1.673, 2.615, -14.196], [-10.18, 11.424, -14.177], [-4.36, 5.49, -14.055], [-7.3, 8.359, -14.062], [2.457, 3.853, -13.17], [-6.305, 12.296, -13.014], [0.423, 2.043, -13.039], [-0.302, 6.587, -12.767], [-8.252, 10.408, -12.911], [-5.076, 7.637, -12.788], [-2.144, 4.622, -12.833], [-3.143, 9.646, -12.742], [-7.052, 14.528, -12.112], [-1.142, 8.652, -11.927], [0.494, 4.465, -11.916], [-4.173, 11.659, -11.883], [-8.894, 12.93, -11.908], [-2.981, 6.976, -11.662], [-5.715, 9.902, -11.528], [-1.683, 2.214, -11.273], [-7.201, 11.692, -10.773], [-3.702, 8.969, -10.472], [0.03, 6.858, -10.371], [0.453, 1.58, -10.38], [-7.774, 9.368, -10.124], [-3.846, 5.44, -9.919], [-9.657, 11.114, -10.006], [-7.982, 13.977, -9.934], [-5.728, 9.461, -8.962], [-1.729, 5.922, -8.94], [-1.756, 2.092, -8.949], [-5.997, 12.842, -9.064], [-2.047, 9.551, -8.825], [1.772, 2.165, -8.527], [-1.8, 3.974, -7.568], [-5.781, 7.623, -7.515], [-1.941, 7.695, -7.432], [-9.617, 11.594, -7.551], [-5.768, 11.301, -7.414], [1.882, 4.155, -7.4], [-7.674, 7.69, -6.119], [-7.73, 11.507, -6.132], [-3.786, 3.863, -6.171], [-3.871, 7.673, -6.113], [-11.518, 11.552, -6.149], [-0.005, 3.886, -6.071], [-7.693, 9.616, -4.76], [-7.693, 13.462, -4.76], [-3.846, 5.77, -4.76], [-3.846, 9.616, -4.76], [0.0, 1.923, -4.76], [0.0, 5.77, -4.76], [-5.77, 5.77, -3.4], [-5.77, 9.616, -3.4], [-1.923, 1.923, -3.4], [-1.923, 5.77, -3.4], [-9.616, 9.616, -3.4], [-9.616, 13.462, -3.4], [-5.77, 7.693, -2.04], [-5.77, 11.539, -2.04], [-1.923, 3.846, -2.04], [-1.923, 7.693, -2.04], [-9.616, 11.539, -2.04], [1.923, 3.846, -2.04], [-3.846, 3.846, -0.68], [-3.846, 7.693, -0.68], [-11.539, 11.539, -0.68], [0.0, 3.846, -0.68], [-7.693, 7.693, -0.68], [-7.693, 11.539, -0.68], [-3.846, 5.77, 0.68], [-3.846, 9.616, 0.68], [0.0, 1.923, 0.68], [0.0, 5.77, 0.68], [-7.693, 9.616, 0.68], [-7.693, 13.462, 0.68], [-1.923, 1.923, 2.04], [-1.923, 5.77, 2.04], [-9.616, 9.616, 2.04], [-9.616, 13.462, 2.04], [-5.77, 5.77, 2.04], [-5.77, 9.616, 2.04], [-1.923, 3.846, 3.4], [-1.923, 7.693, 3.4], [-9.616, 11.539, 3.4], [1.923, 3.846, 3.4], [-5.77, 7.693, 3.4], [-5.77, 11.539, 3.4], [-11.539, 11.539, 4.76], [0.0, 3.846, 4.76], [-7.693, 7.693, 4.76], [-7.693, 11.539, 4.76], [-3.846, 3.846, 4.76], [-3.846, 7.693, 4.76], [0.008, 1.94, 6.134], [0.042, 5.772, 6.113], [-7.71, 9.605, 6.121], [-7.652, 13.454, 6.114], [-3.863, 5.77, 6.14], [-3.888, 9.61, 6.112], [1.97, 1.934, 7.45], [-1.881, 5.76, 7.442], [-1.987, 9.617, 7.487], [-5.757, 13.374, 7.526], [-5.813, 9.57, 7.501], [-1.905, 1.982, 7.529], [-9.601, 11.527, 8.763], [-2.018, 7.664, 8.783], [1.986, 3.846, 8.822], [-5.56, 11.428, 8.892], [-5.898, 7.664, 8.89], [-1.925, 3.931, 8.939], [-3.924, 4.741, 10.021], [0.126, 4.172, 10.139], [0.08, 0.244, 10.148], [-3.946, 7.348, 10.166], [-3.719, 11.297, 10.558], [-8.3, 11.367, 10.704], [-6.031, 11.2, 11.186], [0.397, 6.302, 11.14], [-1.751, 7.458, 11.277], [2.516, 2.747, 11.548], [-6.805, 13.324, 11.617], [0.126, 2.058, 11.687], [-4.077, 9.261, 11.809], [-8.132, 9.368, 11.913], [-1.909, 5.129, 12.052], [-4.073, 5.885, 12.13], [-10.143, 11.66, 12.334], [0.276, 4.363, 12.569], [-1.811, 2.671, 12.89], [-6.088, 9.701, 13.102], [-2.924, 7.525, 13.296], [-8.446, 12.927, 13.348], [-3.165, 10.183, 13.77], [-0.31, 6.989, 13.76], [2.61, 4.121, 13.859], [-5.923, 12.65, 13.92], [0.742, 2.205, 14.217], [-5.016, 7.996, 14.347], [-7.893, 10.826, 14.394], [-2.145, 5.107, 14.352], [0.571, 4.897, 15.293], [-5.201, 10.64, 15.375], [-4.319, 5.793, 15.336], [-10.097, 11.577, 15.35], [-2.317, 7.789, 15.474], [-1.401, 2.951, 15.468], [-8.158, 13.538, 15.524], [-7.197, 8.707, 15.531], [-0.668, 0.792, 16.488], [-3.556, 3.672, 16.491], [-6.42, 6.557, 16.519], [-9.374, 9.437, 16.53], [1.303, 2.865, 16.893], [-1.495, 5.675, 16.918], [-4.4, 8.582, 16.926], [-7.307, 11.462, 16.94], [-1.028, 3.327, 17.891], [-3.842, 6.249, 17.793], [-6.741, 9.147, 17.866], [-9.636, 12.051, 17.793], [0.896, 5.255, 18.1], [-1.921, 8.179, 18.187], [-4.82, 11.056, 18.159], [-7.71, 13.975, 18.208], [-0.596, 0.909, 19.126], [-3.438, 3.757, 19.124], [-6.323, 6.666, 19.125], [-9.224, 9.557, 19.138], [1.238, 2.713, 19.492], [-1.63, 5.586, 19.503], [-4.513, 8.474, 19.498], [-7.412, 11.376, 19.508], [-1.39, 2.941, 20.647], [-4.277, 5.821, 20.595], [-7.18, 8.717, 20.6], [-10.074, 11.601, 20.576], [0.526, 4.86, 20.619], [-2.352, 7.75, 20.626], [-5.254, 10.64, 20.614], [-8.147, 13.526, 20.632], [2.686, 4.142, 21.735], [-0.192, 7.014, 21.722], [-3.09, 9.92, 21.706], [-5.978, 12.81, 21.721], [0.666, 2.101, 22.121], [-2.226, 4.984, 22.107], [-5.129, 7.88, 22.091], [-8.02, 10.786, 22.107], [0.129, 4.439, 23.068], [-2.792, 7.32, 23.041], [-5.679, 10.235, 23.046], [-8.522, 13.137, 23.1], [-1.796, 2.517, 23.384], [-4.708, 5.394, 23.344], [-7.599, 8.321, 23.354], [-10.445, 11.217, 23.364], [2.599, 4.02, 24.347], [-0.29, 6.904, 24.316], [-3.209, 9.816, 24.289], [-6.096, 12.716, 24.324], [0.776, 2.204, 24.735], [-2.095, 5.087, 24.694], [-5.022, 8.008, 24.673], [-7.917, 10.892, 24.717], [-1.374, 2.924, 25.839], [-4.273, 5.836, 25.754], [-7.191, 8.738, 25.793], [-10.064, 11.583, 25.866], [0.561, 4.854, 25.84], [-2.357, 7.761, 25.773], [-5.26, 10.667, 25.776], [-8.138, 13.51, 25.874], [-0.658, 0.77, 26.998], [-3.544, 3.663, 26.902], [-6.462, 6.571, 26.849], [-9.351, 9.424, 26.981], [1.376, 2.795, 27.335], [-1.499, 5.695, 27.246], [-4.452, 8.622, 27.235], [-7.318, 11.445, 27.314], [-0.971, 3.38, 28.28], [-3.844, 6.274, 28.146], [-6.855, 9.083, 28.297], [-9.642, 11.961, 28.357], [0.98, 5.263, 28.666], [-1.966, 8.223, 28.519], [-4.924, 11.0, 28.583], [-7.703, 13.877, 28.716]]}}, {"contact_face": "(010)", "contact_strains_percent": [6.4, -5.4], "area_angstrom2": 88.8, "formula": "Rh89Si102Ti49", "electron_barrier_eV": 0.51, "hole_barrier_eV": 0.61, "interface_energy_J_per_m2": 0.01, "depth_of_the_deepest_atom_whose_bonding_differs_from_the_bulks_angstrom": 5.4, "k_mesh": [4, 4, 1], "largest_force_eV_per_angstrom": 0.073, "relaxation_settled": true, "thickest_mixed_layer_angstrom": 2.8, "contact_atoms": 138, "contact_atoms_over_3.6_angstrom_from_the_semiconductors": 91, "structure_from_the_learned_potential": {"lattice_angstrom": [[3.846, 7.693, 0.0], [-7.693, 7.693, 0.0], [3.623, -0.975, 44.33]], "species": ["Rh", "Rh", "Ti", "Ti", "Rh", "Rh", "Ti", "Ti", "Rh", "Rh", "Ti", "Rh", "Rh", "Ti", "Ti", "Ti", "Si", "Si", "Rh", "Si", "Rh", "Rh", "Rh", "Rh", "Si", "Si", "Si", "Rh", "Rh", "Ti", "Si", "Si", "Si", "Si", "Si", "Si", "Si", "Si", "Si", "Si", "Si", "Si", "Si", "Si", "Si", "Si", "Si", "Si", "Si", "Si", "Si", "Si", "Si", "Si", "Si", "Si", "Si", "Si", "Si", "Si", "Si", "Si", "Si", "Si", "Si", "Si", "Si", "Si", "Si", "Si", "Si", "Si", "Si", "Si", "Si", "Si", "Si", "Si", "Si", "Si", "Si", "Si", "Si", "Si", "Si", "Si", "Si", "Si", "Si", "Si", "Si", "Si", "Si", "Si", "Si", "Si", "Si", "Si", "Si", "Si", "Si", "Si", "Si", "Si", "Si", "Si", "Si", "Si", "Si", "Si", "Si", "Si", "Si", "Si", "Si", "Si", "Si", "Si", "Rh", "Si", "Si", "Rh", "Rh", "Rh", "Rh", "Si", "Si", "Si", "Rh", "Rh", "Si", "Rh", "Rh", "Si", "Si", "Rh", "Ti", "Ti", "Ti", "Ti", "Rh", "Rh", "Rh", "Rh", "Ti", "Ti", "Rh", "Rh", "Rh", "Rh", "Ti", "Ti", "Rh", "Rh", "Rh", "Rh", "Ti", "Ti", "Ti", "Ti", "Rh", "Rh", "Rh", "Rh", "Rh", "Rh", "Rh", "Rh", "Ti", "Ti", "Ti", "Ti", "Rh", "Rh", "Rh", "Rh", "Rh", "Rh", "Rh", "Rh", "Ti", "Ti", "Ti", "Ti", "Rh", "Rh", "Rh", "Rh", "Ti", "Ti", "Ti", "Ti", "Rh", "Rh", "Rh", "Rh", "Rh", "Rh", "Rh", "Rh", "Ti", "Ti", "Ti", "Ti", "Rh", "Rh", "Rh", "Rh", "Ti", "Ti", "Ti", "Ti", "Rh", "Rh", "Rh", "Rh", "Rh", "Rh", "Rh", "Rh", "Ti", "Ti", "Ti", "Ti", "Rh", "Rh", "Rh", "Rh", "Rh", "Rh", "Rh", "Rh", "Ti", "Ti", "Ti", "Ti", "Rh", "Rh", "Rh", "Rh"], "cartesian_positions_angstrom": [[-3.526, 10.285, -15.182], [-5.53, 6.356, -15.11], [3.451, 7.353, -15.188], [-3.152, 5.356, -15.022], [1.061, 8.163, -14.911], [-0.707, 4.362, -14.876], [-1.21, 9.173, -14.908], [1.794, 3.356, -14.72], [-4.129, 12.845, -13.95], [-1.536, 6.849, -13.726], [-3.901, 8.162, -13.815], [0.623, 10.837, -13.678], [-6.314, 8.785, -13.694], [-0.88, 2.072, -13.618], [-1.984, 11.624, -13.565], [1.008, 5.949, -13.415], [-6.346, 6.528, -12.915], [0.736, 8.371, -12.542], [-4.114, 5.786, -12.565], [-1.337, 4.608, -12.525], [-4.21, 10.275, -12.462], [-1.5, 9.418, -12.28], [3.287, 7.469, -11.959], [0.747, 3.308, -11.919], [-4.859, 12.408, -11.763], [-0.233, 11.312, -11.406], [-2.932, 7.644, -11.388], [-1.976, 2.436, -11.294], [-0.705, 6.942, -11.113], [-5.429, 8.073, -11.094], [0.045, 1.557, -10.406], [0.589, 5.176, -10.534], [-3.686, 9.695, -10.248], [-0.085, 9.056, -10.139], [-3.972, 5.639, -10.135], [-3.954, 13.746, -10.09], [-1.848, 5.926, -9.103], [-5.75, 9.516, -8.872], [-1.841, 1.918, -8.88], [-2.016, 13.509, -8.813], [-1.885, 9.687, -8.752], [1.933, 5.723, -8.701], [-1.84, 3.937, -7.632], [-1.977, 7.692, -7.501], [1.846, 7.71, -7.479], [-5.731, 11.452, -7.474], [-1.888, 11.594, -7.439], [-5.786, 7.69, -7.416], [3.794, 7.693, -6.118], [0.006, 3.839, -6.148], [-0.061, 7.702, -6.117], [0.089, 11.574, -6.165], [-3.854, 7.686, -6.098], [-3.821, 11.52, -6.105], [0.0, 1.923, -4.76], [0.0, 5.77, -4.76], [0.0, 9.616, -4.76], [-3.846, 5.77, -4.76], [-3.846, 9.616, -4.76], [-3.846, 13.462, -4.76], [-1.923, 13.462, -3.4], [-5.77, 9.616, -3.4], [1.923, 5.77, -3.4], [1.923, 9.616, -3.4], [-1.923, 5.77, -3.4], [-1.923, 9.616, -3.4], [-5.77, 7.693, -2.04], [-5.77, 11.539, -2.04], [1.923, 7.693, -2.04], [-1.923, 3.846, -2.04], [-1.923, 7.693, -2.04], [-1.923, 11.539, -2.04], [0.0, 11.539, -0.68], [-3.846, 7.693, -0.68], [-3.846, 11.539, -0.68], [3.846, 7.693, -0.68], [0.0, 3.846, -0.68], [0.0, 7.693, -0.68], [-3.846, 5.77, 0.68], [-3.846, 9.616, 0.68], [-3.846, 13.462, 0.68], [0.0, 1.923, 0.68], [0.0, 5.77, 0.68], [0.0, 9.616, 0.68], [1.923, 9.616, 2.04], [-1.923, 5.77, 2.04], [-1.923, 9.616, 2.04], [-1.923, 13.462, 2.04], [-5.77, 9.616, 2.04], [1.923, 5.77, 2.04], [-1.923, 3.846, 3.4], [-1.923, 7.693, 3.4], [-1.923, 11.539, 3.4], [-5.77, 7.693, 3.4], [-5.77, 11.539, 3.4], [1.923, 7.693, 3.4], [3.846, 7.693, 4.76], [0.0, 3.846, 4.76], [0.0, 7.693, 4.76], [0.0, 11.539, 4.76], [-3.846, 7.693, 4.76], [-3.846, 11.539, 4.76], [0.038, 1.928, 6.044], [0.028, 5.768, 6.123], [0.001, 9.63, 6.107], [-3.892, 5.74, 6.176], [-3.845, 9.628, 6.168], [-3.865, 13.436, 6.136], [-1.848, 2.047, 7.381], [1.927, 5.782, 7.499], [-1.92, 5.762, 7.448], [-1.886, 9.564, 7.499], [-5.838, 9.686, 7.515], [-1.993, 13.415, 7.582], [-1.824, 7.632, 8.835], [2.119, 8.0, 8.865], [-1.584, 3.893, 8.834], [-5.793, 7.661, 8.884], [-3.826, 5.082, 9.112], [1.52, 3.798, 9.085], [-1.582, 11.074, 9.287], [0.09, 1.691, 9.646], [2.095, 5.944, 9.857], [-2.615, 13.183, 9.931], [-3.699, 7.978, 10.195], [-0.092, 6.865, 10.309], [-5.391, 9.476, 10.433], [-2.998, 3.055, 10.559], [-1.112, 9.249, 10.823], [-0.213, 4.393, 10.711], [-3.84, 15.024, 10.96], [1.627, 8.471, 11.158], [-5.211, 11.482, 11.449], [-4.974, 6.506, 11.473], [-3.078, 10.464, 11.53], [-2.726, 5.538, 11.538], [0.268, 2.174, 12.274], [-0.733, 11.681, 12.434], [-2.584, 7.873, 12.545], [2.044, 6.149, 12.562], [-0.363, 6.759, 12.61], [-4.874, 8.882, 12.676], [-1.928, 3.167, 12.723], [-3.014, 12.722, 12.682], [0.14, 9.072, 13.564], [-6.784, 7.329, 13.69], [0.462, 4.389, 13.775], [-4.419, 6.294, 13.834], [-2.399, 10.14, 13.87], [2.488, 8.332, 13.902], [-2.027, 5.327, 14.033], [-4.848, 11.173, 13.949], [-4.602, 13.466, 14.943], [-6.536, 9.536, 14.882], [-3.781, 3.645, 14.853], [-1.676, 7.684, 14.96], [-2.19, 12.364, 15.3], [-4.095, 8.486, 15.343], [-1.19, 2.756, 15.33], [0.714, 6.575, 15.314], [-6.047, 7.048, 16.15], [-4.082, 10.895, 16.248], [-1.185, 5.145, 16.296], [0.689, 8.955, 16.121], [3.101, 8.016, 16.64], [1.195, 4.14, 16.6], [-3.642, 6.046, 16.593], [-1.701, 9.906, 16.648], [-4.57, 13.318, 17.555], [-6.492, 9.465, 17.521], [-3.618, 3.694, 17.52], [-1.687, 7.536, 17.556], [-2.237, 12.454, 17.886], [-4.162, 8.593, 17.888], [-1.297, 2.828, 17.892], [0.676, 6.699, 17.884], [-6.717, 7.299, 18.994], [-4.807, 11.136, 19.008], [-1.933, 5.366, 19.01], [0.019, 9.221, 18.994], [2.427, 8.258, 19.029], [0.479, 4.417, 18.985], [-4.326, 6.331, 19.0], [-2.393, 10.182, 19.017], [2.249, 5.979, 20.121], [0.34, 2.152, 20.112], [-0.633, 11.76, 20.112], [-2.561, 7.909, 20.119], [-3.11, 12.821, 20.47], [-5.035, 8.97, 20.47], [-2.149, 3.198, 20.462], [-0.221, 7.049, 20.453], [-5.019, 6.589, 21.377], [-3.102, 10.441, 21.388], [-0.21, 4.667, 21.364], [1.714, 8.508, 21.389], [-7.416, 7.552, 21.804], [-5.504, 11.397, 21.797], [-2.616, 5.626, 21.789], [-0.697, 9.47, 21.77], [2.185, 6.084, 22.709], [0.26, 2.233, 22.705], [-0.716, 11.86, 22.696], [-2.637, 8.015, 22.704], [-3.034, 12.732, 23.072], [-4.967, 8.875, 23.066], [-2.064, 3.108, 23.047], [-0.155, 6.94, 23.038], [-6.728, 7.293, 24.197], [-4.795, 11.144, 24.171], [-1.92, 5.375, 24.153], [0.014, 9.221, 24.125], [2.419, 8.254, 24.17], [0.49, 4.395, 24.162], [-4.335, 6.341, 24.173], [-2.393, 10.193, 24.174], [-4.646, 13.411, 25.312], [-6.555, 9.549, 25.321], [-3.706, 3.8, 25.25], [-1.741, 7.664, 25.258], [-2.185, 12.354, 25.674], [-4.096, 8.51, 25.633], [-1.202, 2.726, 25.628], [0.716, 6.581, 25.592], [-6.029, 7.014, 26.626], [-4.132, 10.89, 26.567], [-1.212, 5.085, 26.501], [0.703, 8.963, 26.493], [3.09, 7.985, 27.013], [1.163, 4.122, 26.985], [-3.564, 6.144, 26.897], [-1.707, 9.969, 26.992], [-4.619, 13.274, 27.91], [-6.472, 9.404, 27.895], [-3.594, 3.753, 27.766], [-1.675, 7.6, 27.827], [-2.363, 12.316, 28.356], [-4.017, 8.698, 28.255], [-1.218, 2.784, 28.299], [0.679, 6.688, 28.201]]}, "structure_relaxed_in_r2scan": {"lattice_angstrom": [[3.846, 7.693, 0.0], [-7.693, 7.693, 0.0], [3.538, -0.96, 44.334]], "species": ["Rh", "Rh", "Ti", "Ti", "Rh", "Rh", "Ti", "Ti", "Rh", "Rh", "Ti", "Rh", "Rh", "Ti", "Ti", "Ti", "Si", "Si", "Rh", "Si", "Rh", "Rh", "Rh", "Rh", "Si", "Si", "Si", "Rh", "Rh", "Ti", "Si", "Si", "Si", "Si", "Si", "Si", "Si", "Si", "Si", "Si", "Si", "Si", "Si", "Si", "Si", "Si", "Si", "Si", "Si", "Si", "Si", "Si", "Si", "Si", "Si", "Si", "Si", "Si", "Si", "Si", "Si", "Si", "Si", "Si", "Si", "Si", "Si", "Si", "Si", "Si", "Si", "Si", "Si", "Si", "Si", "Si", "Si", "Si", "Si", "Si", "Si", "Si", "Si", "Si", "Si", "Si", "Si", "Si", "Si", "Si", "Si", "Si", "Si", "Si", "Si", "Si", "Si", "Si", "Si", "Si", "Si", "Si", "Si", "Si", "Si", "Si", "Si", "Si", "Si", "Si", "Si", "Si", "Si", "Si", "Si", "Si", "Si", "Si", "Rh", "Si", "Si", "Rh", "Rh", "Rh", "Rh", "Si", "Si", "Si", "Rh", "Rh", "Si", "Rh", "Rh", "Si", "Si", "Rh", "Ti", "Ti", "Ti", "Ti", "Rh", "Rh", "Rh", "Rh", "Ti", "Ti", "Rh", "Rh", "Rh", "Rh", "Ti", "Ti", "Rh", "Rh", "Rh", "Rh", "Ti", "Ti", "Ti", "Ti", "Rh", "Rh", "Rh", "Rh", "Rh", "Rh", "Rh", "Rh", "Ti", "Ti", "Ti", "Ti", "Rh", "Rh", "Rh", "Rh", "Rh", "Rh", "Rh", "Rh", "Ti", "Ti", "Ti", "Ti", "Rh", "Rh", "Rh", "Rh", "Ti", "Ti", "Ti", "Ti", "Rh", "Rh", "Rh", "Rh", "Rh", "Rh", "Rh", "Rh", "Ti", "Ti", "Ti", "Ti", "Rh", "Rh", "Rh", "Rh", "Ti", "Ti", "Ti", "Ti", "Rh", "Rh", "Rh", "Rh", "Rh", "Rh", "Rh", "Rh", "Ti", "Ti", "Ti", "Ti", "Rh", "Rh", "Rh", "Rh", "Rh", "Rh", "Rh", "Rh", "Ti", "Ti", "Ti", "Ti", "Rh", "Rh", "Rh", "Rh"], "cartesian_positions_angstrom": [[-3.46, 10.28, -15.178], [-5.466, 6.329, -15.104], [3.507, 7.343, -15.192], [-3.074, 5.335, -14.984], [1.092, 8.099, -14.846], [-0.632, 4.36, -14.835], [-1.184, 9.16, -14.913], [1.884, 3.348, -14.707], [-4.054, 12.837, -13.97], [-1.496, 6.882, -13.695], [-3.882, 8.146, -13.837], [0.645, 10.788, -13.673], [-6.299, 8.772, -13.678], [-0.859, 2.023, -13.599], [-1.933, 11.613, -13.556], [1.033, 5.927, -13.388], [-6.269, 6.504, -12.895], [0.736, 8.353, -12.514], [-4.028, 5.793, -12.539], [-1.422, 4.597, -12.551], [-4.172, 10.188, -12.43], [-1.476, 9.425, -12.247], [3.322, 7.368, -11.976], [0.704, 3.378, -11.984], [-4.841, 12.357, -11.815], [-0.211, 11.322, -11.39], [-2.895, 7.651, -11.372], [-2.015, 2.396, -11.264], [-0.681, 6.94, -11.076], [-5.379, 8.104, -11.138], [0.076, 1.55, -10.475], [0.579, 5.15, -10.516], [-3.697, 9.671, -10.19], [-0.073, 9.035, -10.115], [-3.952, 5.577, -10.095], [-3.97, 13.66, -10.104], [-1.855, 5.942, -9.08], [-5.802, 9.529, -8.873], [-1.747, 1.918, -8.88], [-2.029, 13.485, -8.822], [-1.874, 9.676, -8.725], [1.934, 5.711, -8.688], [-1.817, 3.942, -7.636], [-1.994, 7.686, -7.475], [1.832, 7.711, -7.483], [-5.735, 11.447, -7.46], [-1.882, 11.591, -7.423], [-5.819, 7.684, -7.436], [3.779, 7.691, -6.118], [0.01, 3.84, -6.136], [-0.068, 7.705, -6.113], [0.103, 11.571, -6.166], [-3.884, 7.688, -6.1], [-3.819, 11.518, -6.098], [0.0, 1.923, -4.76], [0.0, 5.77, -4.76], [0.0, 9.616, -4.76], [-3.846, 5.77, -4.76], [-3.846, 9.616, -4.76], [-3.846, 13.462, -4.76], [-1.923, 13.462, -3.4], [-5.77, 9.616, -3.4], [1.923, 5.77, -3.4], [1.923, 9.616, -3.4], [-1.923, 5.77, -3.4], [-1.923, 9.616, -3.4], [-5.77, 7.693, -2.04], [-5.77, 11.539, -2.04], [1.923, 7.693, -2.04], [-1.923, 3.846, -2.04], [-1.923, 7.693, -2.04], [-1.923, 11.539, -2.04], [0.0, 11.539, -0.68], [-3.846, 7.693, -0.68], [-3.846, 11.539, -0.68], [3.846, 7.693, -0.68], [0.0, 3.846, -0.68], [0.0, 7.693, -0.68], [-3.846, 5.77, 0.68], [-3.846, 9.616, 0.68], [-3.846, 13.462, 0.68], [0.0, 1.923, 0.68], [0.0, 5.77, 0.68], [0.0, 9.616, 0.68], [1.923, 9.616, 2.04], [-1.923, 5.77, 2.04], [-1.923, 9.616, 2.04], [-1.923, 13.462, 2.04], [-5.77, 9.616, 2.04], [1.923, 5.77, 2.04], [-1.923, 3.846, 3.4], [-1.923, 7.693, 3.4], [-1.923, 11.539, 3.4], [-5.77, 7.693, 3.4], [-5.77, 11.539, 3.4], [1.923, 7.693, 3.4], [3.846, 7.693, 4.76], [0.0, 3.846, 4.76], [0.0, 7.693, 4.76], [0.0, 11.539, 4.76], [-3.846, 7.693, 4.76], [-3.846, 11.539, 4.76], [0.004, 1.929, 6.069], [0.066, 5.769, 6.108], [-0.004, 9.63, 6.105], [-3.876, 5.741, 6.152], [-3.827, 9.637, 6.17], [-3.88, 13.439, 6.108], [-1.886, 2.117, 7.417], [1.944, 5.83, 7.489], [-1.878, 5.824, 7.366], [-1.864, 9.626, 7.526], [-5.836, 9.696, 7.493], [-2.044, 13.468, 7.544], [-1.816, 7.654, 8.814], [2.134, 7.991, 8.848], [-1.729, 3.998, 8.884], [-5.828, 7.698, 8.895], [-3.86, 5.466, 8.744], [1.511, 3.785, 9.07], [-1.409, 11.238, 9.218], [0.082, 1.689, 9.709], [2.106, 5.932, 9.848], [-2.596, 13.266, 9.882], [-3.617, 7.997, 10.28], [-0.085, 6.852, 10.246], [-5.34, 9.487, 10.359], [-2.84, 2.944, 10.63], [-1.028, 9.377, 10.753], [-0.189, 4.374, 10.704], [-3.851, 14.972, 10.989], [1.645, 8.374, 11.185], [-5.092, 11.476, 11.366], [-5.001, 6.526, 11.493], [-3.02, 10.427, 11.509], [-2.848, 5.405, 11.361], [0.311, 2.214, 12.257], [-0.732, 11.675, 12.386], [-2.583, 7.856, 12.546], [1.965, 6.065, 12.565], [-0.448, 6.776, 12.535], [-4.908, 8.894, 12.659], [-1.937, 3.115, 12.787], [-3.026, 12.771, 12.652], [0.125, 9.049, 13.552], [-6.782, 7.363, 13.713], [0.404, 4.389, 13.794], [-4.412, 6.296, 13.826], [-2.41, 10.129, 13.856], [2.525, 8.336, 13.89], [-2.054, 5.311, 14.009], [-4.854, 11.2, 13.91], [-4.609, 13.486, 14.949], [-6.551, 9.599, 14.902], [-3.841, 3.67, 14.847], [-1.728, 7.668, 14.977], [-2.214, 12.385, 15.311], [-4.124, 8.522, 15.343], [-1.22, 2.766, 15.383], [0.688, 6.569, 15.309], [-6.095, 7.077, 16.137], [-4.114, 10.92, 16.23], [-1.236, 5.154, 16.283], [0.642, 8.948, 16.073], [3.05, 8.031, 16.656], [1.173, 4.189, 16.578], [-3.683, 6.07, 16.577], [-1.726, 9.918, 16.642], [-4.583, 13.334, 17.537], [-6.522, 9.495, 17.504], [-3.638, 3.713, 17.495], [-1.703, 7.552, 17.547], [-2.264, 12.478, 17.878], [-4.2, 8.621, 17.879], [-1.34, 2.846, 17.911], [0.655, 6.734, 17.868], [-6.709, 7.304, 19.0], [-4.812, 11.141, 19.012], [-1.937, 5.373, 19.026], [0.03, 9.228, 19.001], [2.44, 8.252, 19.053], [0.473, 4.432, 18.961], [-4.322, 6.34, 18.978], [-2.391, 10.187, 19.01], [2.278, 5.964, 20.133], [0.382, 2.145, 20.115], [-0.587, 11.751, 20.102], [-2.528, 7.899, 20.123], [-3.087, 12.811, 20.49], [-5.017, 8.959, 20.492], [-2.128, 3.182, 20.497], [-0.207, 7.038, 20.473], [-4.967, 6.581, 21.364], [-3.068, 10.433, 21.379], [-0.16, 4.657, 21.352], [1.749, 8.491, 21.405], [-7.364, 7.547, 21.824], [-5.459, 11.394, 21.82], [-2.568, 5.62, 21.816], [-0.669, 9.462, 21.77], [2.211, 6.076, 22.707], [0.289, 2.225, 22.7], [-0.691, 11.847, 22.673], [-2.621, 8.004, 22.693], [-2.989, 12.727, 23.079], [-4.931, 8.865, 23.076], [-2.013, 3.1, 23.061], [-0.129, 6.915, 23.042], [-6.718, 7.308, 24.231], [-4.787, 11.148, 24.184], [-1.924, 5.384, 24.186], [0.034, 9.218, 24.106], [2.436, 8.262, 24.177], [0.495, 4.4, 24.183], [-4.346, 6.342, 24.179], [-2.382, 10.199, 24.176], [-4.655, 13.44, 25.323], [-6.573, 9.572, 25.358], [-3.75, 3.815, 25.245], [-1.753, 7.7, 25.279], [-2.206, 12.381, 25.706], [-4.099, 8.531, 25.659], [-1.224, 2.747, 25.657], [0.716, 6.603, 25.619], [-6.056, 7.06, 26.7], [-4.164, 10.91, 26.569], [-1.207, 5.115, 26.522], [0.661, 8.992, 26.492], [3.022, 7.996, 27.038], [1.14, 4.116, 27.049], [-3.588, 6.148, 26.909], [-1.748, 9.986, 27.022], [-4.649, 13.295, 27.891], [-6.518, 9.4, 27.927], [-3.62, 3.775, 27.744], [-1.708, 7.617, 27.816], [-2.419, 12.347, 28.346], [-4.066, 8.713, 28.256], [-1.266, 2.81, 28.307], [0.621, 6.693, 28.204]]}}], "notes_on_the_results": {"notes": ["in all of its cells the two crystals have mixed, so the interface isn't abrupt: the barrier there is that of the mixed layer found, and not of the contact's own crystal and face, and the interface energy includes the heat of that reaction, as far as this thin cell and short search let it go", "the search could add or remove atoms at the chemical potentials given, as if from a reservoir, and the interface energy includes what that gained; had the two crystals been their only source, with pure elements left over, the same cells would give 0.57 J/m², or less if those elements reacted in turn"]}, "run_times": ["structure search with the learned potential PET-MAD, 2 runs (234 to 240 atoms): 1,398 to 1,762 s each on 16 vCPUs (AMD EPYC).", "r²SCAN relaxation in our DFT code, 2 runs (234 to 240 atoms): 362 to 390 s each on 60 vCPUs (AMD EPYC).", "r²SCAN single point in our DFT code (234 atoms): 653 s on 60 vCPUs (Intel Xeon).", "r²SCAN single point in our DFT code (240 atoms): 293 s on 60 vCPUs (Intel Xeon)."]}